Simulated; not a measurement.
{"material": "amorphous SiO₂/largely crystalline HfO₂ with an oxide layer of 75% Tb and 25% Ti", "family": "dipole layers between amorphous silica and largely crystalline hafnia", "design": {"dopant": "Ti", "codopant": "Tb", "share": 75}, "added_cations_1e14_per_cm2": {"Tb": 5.44, "Ti": 1.81}, "method": "Learned potentials made this structure. NEP89 quenched the two films, and PET-MAD relaxed them, and then, with every mass set to 25 u, melted the middle of the stack at 5000 K, held it at 3200 K for 4.5 ps, cooled it to 1400 K in 9 ps and then to 100 K, and relaxed it. r²SCAN in our DFT code at 500 eV (PAW, Γ point, dipole correction) then relaxed it for up to 12 steps, towards 0.12 eV/Å. Atoms tagged 0 stayed where the potentials put them, and those tagged 2 moved as one body. The undoped stacks' and crystalline oxides' values were calculated beforehand in our DFT code, with the same PAW files. A threshold shift is the vacuum step of a blank, which is the same stack with a layer of HfO₂, less this stack's. The learned potential is poor for open 4f shells, so it melted Y in place of Tb, and only the DFT relaxation tells the two apart. There Tb is trivalent, with its 4f electrons held in the core, so their levels are left out of the gap.", "check_against_measurements": "This method missed its check: for six elements, differences between mean shifts were 0.32 V off, where 0.25 was allowed and predicting no change gives 0.44. That supports a large change's direction, and not its size. The other quantities are unchecked. No measured shift was compared for Tb. Measured with Ti alone, in other stacks: about +0.25 V for 1 nm of its oxide (Maeng et al., Applied Physics Letters 96, 082905, 2010).", "limits": "There is no silicon channel, gate metal or fixed charge, and the layer was put at the interface by hand. The potentials have no explicit long-range electrostatics. PET-MAD's energies favour large dipoles more than r²SCAN's do, so it probably exaggerates differences between layers. The slab's free faces can set its gap. The melt's height is fixed by an assumed volume for each oxide, which the added thickness mostly repeats.", "note": "This is one small glass. Its step scatters from glass to glass by 0.6 to 1.2 V, depending on the layer, so only the mean of many is a prediction. A state's shares are as our DFT code divides it among the atoms, and another division would give other shares.", "caution": "Some of these results are doubtful; see the notes after them.", "zero_of_the_shifts": "The blank only adds HfO₂ to HfO₂, which should shift nothing, yet its vacuum step lies 0.26 ± 0.05 V from that of the stack with no layer, for an unknown cause. So the zero of these shifts is unsure by about that much, and those from the blank were mostly more negative than the measured ones. This layer's mean shift is negative from the blank and positive from the stack with no layer, so the calculation doesn't show which way it moves a threshold.", "threshold_shift_of_all_cells_V": {"mean": -0.257, "standard_error": 0.068, "cells": 128, "mean_from_the_stack_with_no_layer": 0.008}, "r2SCAN": {"vacuum_step_hafnia_less_silica_eV": -1.301, "slab_gap_eV": 3.348, "highest_filled_state_shares": {"Si": 0.0, "O": 0.93, "Hf": 0.06, "Tb": 0.01, "Ti": 0.0}, "lowest_empty_state_shares": {"Si": 0.01, "O": 0.2, "Hf": 0.01, "Tb": 0.02, "Ti": 0.76}, "threshold_shift_V": 0.339, "largest_force_left_eV_per_angstrom": 0.095, "dopants": {"Tb": {"effective_coordination_number": 5.59, "oxygen_bond_angstrom": 2.286, "share_of_its_oxygens_on_Si": 0.33, "share_of_its_oxygens_on_Hf": 0.63}, "Ti": {"effective_coordination_number": 4.51, "oxygen_bond_angstrom": 1.889, "share_of_its_oxygens_on_Si": 0.44, "share_of_its_oxygens_on_Hf": 0.44}}, "Si_O_Si_bridges": 43, "oxygens_on_one_Si": 10, "O_O_bonds": 0}, "structure_from_the_learned_potentials": {"cell_angstrom": [10.5, 10.5, 29.0], "elements": "Si O Si O O Si Si O Si O O O O Si O Si O O O O Si O Si O O Si Si Si O O O O Si O O Si O O O Si O O O Si O Si O O O O O O O Si Si O O O O O O O Si Si Si O Si O O Si O O Hf Hf Hf Hf Hf O O O Hf Hf O Hf Hf O O O O O O Hf O O O O O O Hf Hf O Hf O O O O O O Hf O O O Hf O Hf O Hf Hf O O O O O Hf O Hf O O O O O Hf Hf O Hf Hf O O O O O O O O O O Tb Tb Tb O Tb Tb Ti O O O O Tb O O O O Ti O O", "tags": "111100101001000000000101111000010101001010100010101100110001111111110011222122222111221121121212111112121112121222121121221212121221122121112122111111111111111111111", "positions_angstrom": [[7.108, 4.775, 9.006], [5.009, 2.52, 11.886], [1.263, 1.309, 11.432], [2.771, 0.948, 11.929], [0.617, 8.298, 5.676], [5.634, 7.336, 8.357], [5.56, 3.973, 11.483], [6.863, 6.361, 8.806], [9.801, 7.654, 10.914], [8.092, 10.269, 7.753], [0.619, 5.64, 5.812], [4.831, 7.788, 9.695], [3.835, 1.949, 5.186], [0.667, 4.243, 6.642], [4.625, 6.351, 7.531], [8.202, 0.136, 6.158], [4.425, 3.103, 7.427], [7.179, 9.641, 5.346], [0.771, 4.534, 8.24], [8.822, 2.155, 8.387], [4.677, 1.736, 8.266], [5.883, 4.118, 9.877], [8.435, 2.931, 7.02], [2.432, 8.883, 9.723], [4.515, 5.1, 11.911], [3.509, 6.088, 12.696], [4.223, 1.231, 11.2], [1.352, 7.004, 6.272], [7.817, 1.752, 6.035], [5.42, 7.312, 5.185], [9.778, 3.491, 6.32], [10.349, 8.95, 10.085], [3.579, 0.453, 5.829], [9.575, 4.719, 12.375], [2.006, 3.444, 6.209], [3.268, 7.595, 10.234], [9.753, 10.49, 5.678], [1.272, 7.04, 7.906], [3.473, 7.49, 11.843], [5.799, 8.831, 5.751], [5.126, 10.438, 11.237], [2.869, 7.014, 5.724], [1.158, 2.903, 11.826], [7.788, 0.97, 8.801], [6.238, 1.427, 8.59], [0.658, 9.84, 6.174], [8.399, 4.527, 9.957], [2.009, 0.063, 5.619], [10.427, 6.358, 10.091], [0.725, 9.852, 7.783], [8.131, 0.352, 10.279], [8.191, 0.259, 15.969], [3.978, 0.544, 7.407], [3.627, 3.347, 6.032], [10.363, 7.556, 13.982], [1.184, 0.755, 9.894], [5.976, 8.555, 7.344], [4.214, 4.76, 5.433], [7.401, 4.099, 7.543], [7.108, 8.062, 16.351], [0.023, 7.69, 12.391], [3.916, 1.78, 9.684], [8.47, 3.988, 11.468], [1.1, 5.941, 9.071], [8.815, 0.811, 11.754], [9.156, 8.519, 14.553], [1.061, 9.718, 9.358], [8.222, 7.722, 11.091], [4.566, 9.791, 5.268], [4.319, 6.324, 5.928], [10.417, 0.61, 12.071], [2.55, 6.164, 9.826], [6.838, 4.43, 22.284], [9.426, 2.677, 23.382], [4.175, 9.679, 23.375], [2.668, 4.679, 18.458], [9.428, 9.676, 23.38], [8.279, 0.93, 23.808], [5.429, 6.178, 21.799], [2.708, 6.179, 21.995], [1.592, 4.43, 22.286], [5.357, 5.989, 19.768], [1.222, 6.176, 17.984], [0.044, 2.576, 19.547], [9.425, 6.176, 23.382], [5.469, 4.432, 23.759], [9.167, 7.909, 19.97], [1.302, 4.475, 20.148], [0.219, 7.932, 23.748], [3.631, 9.422, 18.915], [1.608, 2.964, 17.99], [1.592, 7.93, 22.278], [1.36, 0.969, 16.02], [8.278, 4.43, 23.81], [3.394, 7.668, 16.591], [0.218, 4.425, 23.756], [6.37, 6.225, 18.082], [1.374, 0.918, 20.018], [2.492, 7.916, 18.3], [0.424, 2.754, 16.033], [6.638, 9.827, 18.216], [6.841, 7.925, 22.28], [7.095, 2.681, 18.101], [2.705, 2.682, 21.998], [6.664, 0.966, 20.228], [9.882, 1.799, 17.647], [1.237, 7.906, 20.113], [0.18, 2.672, 21.8], [5.739, 2.698, 19.652], [7.959, 6.176, 21.988], [9.162, 9.434, 17.954], [5.426, 2.688, 21.799], [6.842, 0.93, 22.28], [2.705, 9.68, 21.987], [10.378, 9.569, 19.684], [5.468, 0.931, 23.747], [8.113, 0.828, 18.003], [5.344, 9.96, 19.679], [8.279, 7.922, 23.808], [9.361, 4.076, 16.459], [7.954, 2.681, 21.994], [3.028, 7.933, 23.805], [9.273, 0.858, 19.797], [4.176, 2.681, 23.385], [9.381, 4.238, 19.324], [1.589, 0.929, 22.281], [4.452, 1.317, 18.966], [3.028, 0.928, 23.806], [10.218, 6.019, 14.505], [0.177, 9.681, 21.795], [5.469, 7.93, 23.751], [7.71, 7.962, 18.388], [7.921, 4.632, 17.706], [3.028, 4.433, 23.815], [4.177, 6.18, 23.384], [10.348, 6.123, 19.591], [5.428, 9.675, 21.792], [6.306, 7.951, 20.045], [1.638, 3.962, 14.968], [6.736, 4.488, 20.159], [0.184, 6.175, 21.801], [1.153, 9.484, 17.968], [0.219, 0.925, 23.754], [7.951, 9.677, 21.998], [6.94, 4.98, 15.892], [3.536, 6.518, 19.299], [5.318, 6.57, 15.988], [6.619, 9.056, 11.786], [8.527, 4.593, 14.494], [7.956, 10.478, 12.813], [10.483, 9.804, 16.065], [2.117, 6.12, 15.4], [0.76, 4.042, 13.186], [2.006, 5.492, 12.91], [3.587, 5.052, 16.779], [4.037, 6.336, 14.197], [4.312, 4.128, 19.468], [2.492, 0.813, 18.097], [1.077, 8.151, 14.897], [10.021, 2.921, 14.2], [8.958, 6.377, 18.027], [8.607, 2.407, 11.601], [7.508, 9.229, 14.992], [7.017, 4.295, 12.253], [6.245, 8.618, 13.907]]}, "structure_after_r2SCAN": {"cell_angstrom": [10.5, 10.5, 29.0], "elements": "Si O Si O O Si Si O Si O O O O Si O Si O O O O Si O Si O O Si Si Si O O O O Si O O Si O O O Si O O O Si O Si O O O O O O O Si Si O O O O O O O Si Si Si O Si O O Si O O Hf Hf Hf Hf Hf O O O Hf Hf O Hf Hf O O O O O O Hf O O O O O O Hf Hf O Hf O O O O O O Hf O O O Hf O Hf O Hf Hf O O O O O Hf O Hf O O O O O Hf Hf O Hf Hf O O O O O O O O O O Tb Tb Tb O Tb Tb Ti O O O O Tb O O O O Ti O O", "tags": "111100101001000000000101111000010101001010100010101100110001111111110011222122222111221121121212111112121112121222121121221212121221122121112122111111111111111111111", "positions_angstrom": [[7.1, 4.772, 8.989], [4.937, 2.605, 11.886], [1.212, 1.343, 11.424], [2.724, 0.999, 11.927], [0.617, 8.298, 5.676], [5.634, 7.336, 8.357], [5.54, 4.024, 11.439], [6.863, 6.361, 8.806], [9.793, 7.684, 10.879], [8.092, 10.269, 7.753], [0.619, 5.64, 5.812], [4.824, 7.836, 9.669], [3.835, 1.949, 5.186], [0.667, 4.243, 6.642], [4.625, 6.351, 7.531], [8.202, 0.136, 6.158], [4.425, 3.103, 7.427], [7.179, 9.641, 5.346], [0.771, 4.534, 8.24], [8.822, 2.155, 8.387], [4.677, 1.736, 8.266], [5.867, 4.108, 9.834], [8.435, 2.931, 7.02], [2.411, 8.934, 9.699], [4.548, 5.214, 11.81], [3.502, 6.162, 12.593], [4.179, 1.293, 11.205], [1.352, 7.004, 6.272], [7.817, 1.752, 6.035], [5.42, 7.312, 5.185], [9.778, 3.491, 6.32], [10.294, 8.976, 10.025], [3.579, 0.453, 5.829], [9.567, 4.787, 12.282], [2.006, 3.444, 6.209], [3.25, 7.65, 10.189], [9.753, 10.49, 5.678], [1.272, 7.04, 7.906], [3.485, 7.591, 11.792], [5.799, 8.831, 5.751], [5.099, 10.513, 11.266], [2.869, 7.014, 5.724], [1.104, 2.945, 11.738], [7.788, 0.97, 8.801], [6.238, 1.427, 8.59], [0.658, 9.84, 6.174], [8.396, 4.507, 9.918], [2.009, 0.063, 5.619], [10.414, 6.379, 10.067], [0.725, 9.852, 7.783], [8.115, 0.367, 10.284], [8.198, 0.447, 15.804], [3.978, 0.544, 7.407], [3.627, 3.347, 6.032], [10.395, 7.714, 13.897], [1.127, 0.779, 9.895], [5.976, 8.555, 7.344], [4.214, 4.76, 5.433], [7.401, 4.099, 7.543], [7.234, 8.326, 16.212], [0.086, 7.796, 12.308], [3.897, 1.802, 9.674], [8.451, 4.005, 11.437], [1.096, 5.946, 9.066], [8.762, 0.83, 11.759], [9.187, 8.699, 14.399], [1.027, 9.746, 9.351], [8.218, 7.727, 11.116], [4.566, 9.791, 5.268], [4.319, 6.324, 5.928], [10.366, 0.639, 12.088], [2.552, 6.204, 9.811], [6.848, 4.677, 22.103], [9.435, 2.924, 23.202], [4.185, 9.926, 23.194], [2.701, 4.907, 18.328], [9.437, 9.924, 23.199], [8.288, 1.178, 23.627], [5.439, 6.425, 21.618], [2.717, 6.426, 21.814], [1.601, 4.677, 22.106], [5.375, 6.243, 19.584], [1.26, 6.409, 17.799], [0.052, 2.798, 19.383], [9.434, 6.423, 23.201], [5.479, 4.68, 23.578], [9.202, 8.155, 19.815], [1.314, 4.73, 19.988], [0.228, 8.179, 23.568], [3.644, 9.658, 18.786], [1.607, 3.199, 17.848], [1.601, 8.178, 22.098], [1.407, 1.193, 15.849], [8.287, 4.677, 23.63], [3.471, 7.895, 16.447], [0.228, 4.672, 23.575], [6.388, 6.522, 17.91], [1.392, 1.147, 19.846], [2.532, 8.15, 18.136], [0.446, 2.958, 15.919], [6.657, 10.05, 18.046], [6.85, 8.172, 22.099], [7.118, 2.906, 17.925], [2.714, 2.929, 21.818], [6.684, 1.208, 20.046], [9.919, 1.948, 17.478], [1.264, 8.146, 19.936], [0.19, 2.919, 21.62], [5.756, 2.933, 19.469], [7.969, 6.423, 21.808], [9.192, 9.687, 17.818], [5.436, 2.935, 21.618], [6.852, 1.177, 22.1], [2.714, 9.928, 21.806], [10.418, 9.819, 19.514], [5.477, 1.178, 23.566], [8.118, 1.054, 17.848], [5.37, 10.197, 19.507], [8.288, 8.17, 23.627], [9.356, 4.261, 16.364], [7.964, 2.929, 21.813], [3.038, 8.181, 23.625], [9.278, 1.103, 19.65], [4.185, 2.928, 23.204], [9.413, 4.461, 19.168], [1.599, 1.177, 22.1], [4.51, 1.546, 18.745], [3.038, 1.175, 23.625], [10.231, 6.184, 14.411], [0.187, 9.928, 21.614], [5.479, 8.177, 23.571], [7.757, 8.203, 18.249], [7.906, 4.881, 17.587], [3.037, 4.68, 23.635], [4.186, 6.428, 23.204], [10.386, 6.358, 19.418], [5.437, 9.923, 21.611], [6.338, 8.2, 19.892], [1.657, 4.131, 14.808], [6.77, 4.74, 19.94], [0.194, 6.422, 21.621], [1.184, 9.707, 17.793], [0.228, 1.172, 23.574], [7.961, 9.924, 21.817], [6.953, 5.238, 15.775], [3.544, 6.749, 19.155], [5.422, 6.926, 15.743], [6.512, 9.008, 11.751], [8.53, 4.754, 14.4], [7.867, 10.494, 12.804], [10.498, 10.04, 15.916], [2.138, 6.292, 15.334], [0.769, 4.147, 13.07], [2.003, 5.559, 12.711], [3.607, 5.243, 16.659], [4.012, 6.42, 14.086], [4.336, 4.368, 19.343], [2.527, 1.042, 17.906], [1.096, 8.328, 14.805], [10.023, 3.048, 14.121], [8.986, 6.6, 17.886], [8.547, 2.425, 11.631], [7.553, 9.441, 14.803], [6.996, 4.348, 12.198], [6.206, 8.594, 13.883]]}, "notes_on_the_results": {"known_limit": "Where our DFT code holds a lanthanide's 4f shell in the core, it uses pslibrary's PAW files with an added f projector. That projector was set by agreement with VASP, so a repeat in VASP isn't wholly independent. "}, "run_times": ["melt and quench of 2 cells with the learned potential PET-MAD, 64 runs (165 atoms): 2,053 to 5,616 s each on 4 vCPUs (AMD EPYC, Intel Xeon).", "r²SCAN relaxation in our DFT code, 128 runs (165 atoms): 130 to 933 s each on 16 vCPUs (AMD EPYC, Intel Xeon).", "HSE06 single point in our DFT code, 4 runs (165 atoms): 661 to 766 s each on 16 vCPUs (AMD EPYC)."]}